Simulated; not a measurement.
{"series": "Responses to fields and strains: Al0.67Sc0.33N with 3 X on cation sites and 1 anion vacancy, in a cell of 48 formula units, stress-free", "what_changes": "the element X", "about": "These values are gathered from the members' own records, and the series may have further members that aren't given here. A pair of members is compared in the methods that have both. The methods disagree on it if two put it in opposite orders, each by more than any stated margin, and it's otherwise too close to tell if one is within that margin. Signs are counted likewise. A percentage is null where the mean size is within the margin. Agreement between methods doesn't show that they're right.", "quantities": [{"quantity": "the wurtzite phase's static permittivity along c", "methods_and_checks": ["DFT, for one domain at 0 K, from structures that the learned potential PET-MAD proposed. Each functional has its own relaxations. Against measurements, the static permittivity of stress-free cells in r²SCAN+rVV10 had errors of −35 to +15% (9 values) in AlN and its alloys."], "members": [{"member": "Mg", "r²SCAN+rVV10": 13.4, "r²SCAN": 13.33, "PBEsol": 14.56, "LDA": 14.45, "HSE06": 13.15}, {"member": "Ca", "r²SCAN+rVV10": 13.95, "r²SCAN": 14.06, "PBEsol": 15.05, "LDA": 14.72, "HSE06": 13.87}, {"member": "Zn", "r²SCAN+rVV10": 13.31, "r²SCAN": 13.27, "PBEsol": 14.35, "LDA": 14.18, "HSE06": 13.08}, {"member": "Be", "r²SCAN+rVV10": 13.21, "r²SCAN": 13.13, "PBEsol": 14.51, "LDA": 14.36, "HSE06": 12.94}], "agreement": {"margin": 0.05, "all methods": {"on_each_member's_sign": {"agree": 4, "disagree": 0}, "on_each_pair's_order": {"agree": 4, "disagree": 1, "too_close_to_tell": 1}}, "r²SCAN against r²SCAN+rVV10": {"on_each_member's_sign": {"agree": 4, "disagree": 0}, "on_each_pair's_order": {"agree": 6, "disagree": 0}, "mean_difference": -0.02, "mean_absolute_difference_as_percent_of_the_mean_size": 0.6, "mean_absolute_difference_in_changes_between_members_as_percent_of_their_mean_size": 26.0}, "PBEsol against r²SCAN+rVV10": {"on_each_member's_sign": {"agree": 4, "disagree": 0}, "on_each_pair's_order": {"agree": 4, "disagree": 1, "too_close_to_tell": 1}, "mean_difference": 1.15, "mean_absolute_difference_as_percent_of_the_mean_size": 8.5, "mean_absolute_difference_in_changes_between_members_as_percent_of_their_mean_size": 36.4}, "LDA against r²SCAN+rVV10": {"on_each_member's_sign": {"agree": 4, "disagree": 0}, "on_each_pair's_order": {"agree": 5, "disagree": 1}, "mean_difference": 0.96, "mean_absolute_difference_as_percent_of_the_mean_size": 7.1, "mean_absolute_difference_in_changes_between_members_as_percent_of_their_mean_size": 57.1}, "HSE06 against r²SCAN+rVV10": {"on_each_member's_sign": {"agree": 4, "disagree": 0}, "on_each_pair's_order": {"agree": 6, "disagree": 0}, "mean_difference": -0.208, "mean_absolute_difference_as_percent_of_the_mean_size": 1.5, "mean_absolute_difference_in_changes_between_members_as_percent_of_their_mean_size": 25.5}}}, {"quantity": "the wurtzite phase's e33, in C/m²", "methods_and_checks": ["DFT, for one domain at 0 K, from structures that the learned potential PET-MAD proposed. Each functional has its own relaxations. Against measurements, the constants e of stress-free cells in r²SCAN+rVV10 had errors of −13 to +24% (14 values) in AlN and its alloys."], "members": [{"member": "Mg", "r²SCAN+rVV10": 2.67, "r²SCAN": 2.56, "PBEsol": 2.86, "LDA": 3.05, "HSE06": 2.66}, {"member": "Ca", "r²SCAN+rVV10": 2.47, "r²SCAN": 2.43, "PBEsol": 2.64, "LDA": 2.72, "HSE06": 2.52}, {"member": "Zn", "r²SCAN+rVV10": 2.52, "r²SCAN": 2.42, "PBEsol": 2.67, "LDA": 2.82, "HSE06": 2.52}, {"member": "Be", "r²SCAN+rVV10": 2.56, "r²SCAN": 2.43, "PBEsol": 2.77, "LDA": 2.91, "HSE06": 2.52}], "agreement": {"margin": 0.015, "all methods": {"on_each_member's_sign": {"agree": 4, "disagree": 0}, "on_each_pair's_order": {"agree": 3, "disagree": 0, "too_close_to_tell": 3}}, "r²SCAN against r²SCAN+rVV10": {"on_each_member's_sign": {"agree": 4, "disagree": 0}, "on_each_pair's_order": {"agree": 3, "disagree": 0, "too_close_to_tell": 3}, "mean_difference": -0.095, "mean_absolute_difference_as_percent_of_the_mean_size": 3.7, "mean_absolute_difference_in_changes_between_members_as_percent_of_their_mean_size": 43.7}, "PBEsol against r²SCAN+rVV10": {"on_each_member's_sign": {"agree": 4, "disagree": 0}, "on_each_pair's_order": {"agree": 6, "disagree": 0}, "mean_difference": 0.18, "mean_absolute_difference_as_percent_of_the_mean_size": 7.0, "mean_absolute_difference_in_changes_between_members_as_percent_of_their_mean_size": 31.3}, "LDA against r²SCAN+rVV10": {"on_each_member's_sign": {"agree": 4, "disagree": 0}, "on_each_pair's_order": {"agree": 6, "disagree": 0}, "mean_difference": 0.32, "mean_absolute_difference_as_percent_of_the_mean_size": 12.5, "mean_absolute_difference_in_changes_between_members_as_percent_of_their_mean_size": 68.8}, "HSE06 against r²SCAN+rVV10": {"on_each_member's_sign": {"agree": 4, "disagree": 0}, "on_each_pair's_order": {"agree": 3, "disagree": 0, "too_close_to_tell": 3}, "mean_difference": 0.0, "mean_absolute_difference_as_percent_of_the_mean_size": 1.0, "mean_absolute_difference_in_changes_between_members_as_percent_of_their_mean_size": 43.7}}}, {"quantity": "the wurtzite phase's d33 with its plane clamped, in pm/V", "methods_and_checks": ["DFT, for one domain at 0 K, from structures that the learned potential PET-MAD proposed. Each functional has its own relaxations. Against measurements, the constants d of stress-free cells in r²SCAN+rVV10 had errors of −22 to +28% (9 values) in AlN and its alloys."], "members": [{"member": "Mg", "r²SCAN+rVV10": 14.8, "r²SCAN": 13.86, "PBEsol": 18.2, "LDA": 19.29, "HSE06": 14.74}, {"member": "Ca", "r²SCAN+rVV10": 12.32, "r²SCAN": 12.19, "PBEsol": 14.74, "LDA": 14.57, "HSE06": 12.85}, {"member": "Zn", "r²SCAN+rVV10": 12.79, "r²SCAN": 12.08, "PBEsol": 15.21, "LDA": 15.79, "HSE06": 12.88}, {"member": "Be", "r²SCAN+rVV10": 13.05, "r²SCAN": 11.89, "PBEsol": 15.76, "LDA": 16.14, "HSE06": 12.57}], "agreement": {"margin": 0.05, "all methods": {"on_each_member's_sign": {"agree": 4, "disagree": 0}, "on_each_pair's_order": {"agree": 3, "disagree": 3}}, "r²SCAN against r²SCAN+rVV10": {"on_each_member's_sign": {"agree": 4, "disagree": 0}, "on_each_pair's_order": {"agree": 3, "disagree": 3}, "mean_difference": -0.735, "mean_absolute_difference_as_percent_of_the_mean_size": 5.6, "mean_absolute_difference_in_changes_between_members_as_percent_of_their_mean_size": 43.1}, "PBEsol against r²SCAN+rVV10": {"on_each_member's_sign": {"agree": 4, "disagree": 0}, "on_each_pair's_order": {"agree": 6, "disagree": 0}, "mean_difference": 2.74, "mean_absolute_difference_as_percent_of_the_mean_size": 20.7, "mean_absolute_difference_in_changes_between_members_as_percent_of_their_mean_size": 41.9}, "LDA against r²SCAN+rVV10": {"on_each_member's_sign": {"agree": 4, "disagree": 0}, "on_each_pair's_order": {"agree": 6, "disagree": 0}, "mean_difference": 3.21, "mean_absolute_difference_as_percent_of_the_mean_size": 24.2, "mean_absolute_difference_in_changes_between_members_as_percent_of_their_mean_size": 88.4}, "HSE06 against r²SCAN+rVV10": {"on_each_member's_sign": {"agree": 4, "disagree": 0}, "on_each_pair's_order": {"agree": 3, "disagree": 2, "too_close_to_tell": 1}, "mean_difference": 0.02, "mean_absolute_difference_as_percent_of_the_mean_size": 2.2, "mean_absolute_difference_in_changes_between_members_as_percent_of_their_mean_size": 41.3}}}, {"quantity": "the wurtzite phase's thickness coupling kt², in %", "methods_and_checks": ["DFT, for one domain at 0 K, from structures that the learned potential PET-MAD proposed. Each functional has its own relaxations. Against measurements, the coupling of stress-free cells in r²SCAN+rVV10 had errors of −4 to +94% (7 values) in AlN and its alloys."], "members": [{"member": "Mg", "r²SCAN+rVV10": 25.0, "r²SCAN": 23.1, "PBEsol": 28.8, "LDA": 31.5, "HSE06": 25.2}, {"member": "Ca", "r²SCAN+rVV10": 19.8, "r²SCAN": 19.2, "PBEsol": 22.6, "LDA": 23.3, "HSE06": 20.9}, {"member": "Zn", "r²SCAN+rVV10": 21.5, "r²SCAN": 19.9, "PBEsol": 24.2, "LDA": 26.2, "HSE06": 21.9}, {"member": "Be", "r²SCAN+rVV10": 22.2, "r²SCAN": 19.9, "PBEsol": 25.3, "LDA": 26.9, "HSE06": 21.7}], "agreement": {"margin": 0.15, "all methods": {"on_each_member's_sign": {"agree": 4, "disagree": 0}, "on_each_pair's_order": {"agree": 5, "disagree": 1}}, "r²SCAN against r²SCAN+rVV10": {"on_each_member's_sign": {"agree": 4, "disagree": 0}, "on_each_pair's_order": {"agree": 5, "disagree": 0, "too_close_to_tell": 1}, "mean_difference": -1.6, "mean_absolute_difference_as_percent_of_the_mean_size": 7.2, "mean_absolute_difference_in_changes_between_members_as_percent_of_their_mean_size": 33.1}, "PBEsol against r²SCAN+rVV10": {"on_each_member's_sign": {"agree": 4, "disagree": 0}, "on_each_pair's_order": {"agree": 6, "disagree": 0}, "mean_difference": 3.1, "mean_absolute_difference_as_percent_of_the_mean_size": 14.0, "mean_absolute_difference_in_changes_between_members_as_percent_of_their_mean_size": 22.1}, "LDA against r²SCAN+rVV10": {"on_each_member's_sign": {"agree": 4, "disagree": 0}, "on_each_pair's_order": {"agree": 6, "disagree": 0}, "mean_difference": 4.85, "mean_absolute_difference_as_percent_of_the_mean_size": 21.9, "mean_absolute_difference_in_changes_between_members_as_percent_of_their_mean_size": 55.2}, "HSE06 against r²SCAN+rVV10": {"on_each_member's_sign": {"agree": 4, "disagree": 0}, "on_each_pair's_order": {"agree": 5, "disagree": 1}, "mean_difference": 0.3, "mean_absolute_difference_as_percent_of_the_mean_size": 2.5, "mean_absolute_difference_in_changes_between_members_as_percent_of_their_mean_size": 30.7}}}, {"quantity": "the wurtzite phase's C33, in GPa", "methods_and_checks": ["DFT, for one domain at 0 K, from structures that the learned potential PET-MAD proposed. Each functional has its own relaxations. Against measurements, the stiffness of stress-free cells in r²SCAN+rVV10 had errors of −16 to +14% (19 values) in AlN and its alloys."], "members": [{"member": "Mg", "r²SCAN+rVV10": 181.0, "r²SCAN": 185.0, "PBEsol": 157.0, "LDA": 158.0, "HSE06": 181.0}, {"member": "Ca", "r²SCAN+rVV10": 201.0, "r²SCAN": 200.0, "PBEsol": 179.0, "LDA": 187.0, "HSE06": 196.0}, {"member": "Zn", "r²SCAN+rVV10": 197.0, "r²SCAN": 200.0, "PBEsol": 175.0, "LDA": 179.0, "HSE06": 196.0}, {"member": "Be", "r²SCAN+rVV10": 196.0, "r²SCAN": 204.0, "PBEsol": 175.0, "LDA": 180.0, "HSE06": 201.0}], "agreement": {"margin": 1.5, "all methods": {"on_each_member's_sign": {"agree": 4, "disagree": 0}, "on_each_pair's_order": {"agree": 3, "disagree": 1, "too_close_to_tell": 2}}, "r²SCAN against r²SCAN+rVV10": {"on_each_member's_sign": {"agree": 4, "disagree": 0}, "on_each_pair's_order": {"agree": 3, "disagree": 1, "too_close_to_tell": 2}, "mean_difference": 3.5, "mean_absolute_difference_as_percent_of_the_mean_size": 2.1, "mean_absolute_difference_in_changes_between_members_as_percent_of_their_mean_size": 45.9}, "PBEsol against r²SCAN+rVV10": {"on_each_member's_sign": {"agree": 4, "disagree": 0}, "on_each_pair's_order": {"agree": 5, "disagree": 0, "too_close_to_tell": 1}, "mean_difference": -22.2, "mean_absolute_difference_as_percent_of_the_mean_size": 11.5, "mean_absolute_difference_in_changes_between_members_as_percent_of_their_mean_size": 14.8}, "LDA against r²SCAN+rVV10": {"on_each_member's_sign": {"agree": 4, "disagree": 0}, "on_each_pair's_order": {"agree": 5, "disagree": 0, "too_close_to_tell": 1}, "mean_difference": -17.8, "mean_absolute_difference_as_percent_of_the_mean_size": 9.2, "mean_absolute_difference_in_changes_between_members_as_percent_of_their_mean_size": 47.5}, "HSE06 against r²SCAN+rVV10": {"on_each_member's_sign": {"agree": 4, "disagree": 0}, "on_each_pair's_order": {"agree": 3, "disagree": 1, "too_close_to_tell": 2}, "mean_difference": -0.25, "mean_absolute_difference_as_percent_of_the_mean_size": 1.4, "mean_absolute_difference_in_changes_between_members_as_percent_of_their_mean_size": 50.8}}}]}